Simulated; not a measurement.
{"formula": "Ce3Al", "space_group": "P6_3/mmc", "property": "relaxed structure and ground state", "method": {"name": "r²SCAN0", "program": "dft", "in_general": "The crystal is relaxed with density functional theory in a plane-wave PAW code, using r²SCAN0, a hybrid of r²SCAN with a quarter of exact exchange, with spin. DFT starts from a learned potential's guess (PET-MAD or PET-OMat) where that lies near the starting structure, and from the starting structure too where the guess goes far. A few collinear magnetic orders are tried wherever a moment survives, and the relaxation keeps the starting symmetry unless such an order lowers it. All this is at 0 K, for perfectly ordered crystals, without zero-point energy, spin–orbit coupling, a Hubbard U or long-range dispersion forces. Here r²SCAN relaxes each crystal first and searches its magnetic orders. r²SCAN0 then relaxes it again on a coarser k-mesh, and its energy is corrected to the usual mesh by the change that r²SCAN shows between the two. In HSE06, where we tested it, that leaves an error of about 2 meV per atom in an insulator, and up to 20 in a metal. Where both functionals give a crystal no moments and a gap of over 0.15 eV, and r²SCAN shows that the coarser mesh displaces its structure, that is corrected in the same way.", "caveats": ["Elemental Ce has several states of the f electrons in r²SCAN0, and we haven't checked that the lowest is found. So a formation energy is less sure than usual."]}, "notes": ["Ce's 4f electrons are in the valence. Functionals often place such levels poorly, and we haven't tested r²SCAN0 on them.", "r²SCAN0 began from r²SCAN's result, and ran on a coarser k-mesh. Its energy is corrected to the usual mesh by the change that r²SCAN shows between the two, which in a metal leaves it uncertain by 5 to 20 meV per atom.", "Elemental Ce has several states of the f electrons in r²SCAN0, and we haven't checked that the lowest is found. So a formation energy is less sure than usual."], "structure": {"cell": {"a": 7.197, "c": 5.446}, "sites": [["Ce", "6h", 0.818, 0.636, 0.25], ["Al", "2c", "1/3", "2/3", 0.25]], "relaxed_in": "r²SCAN0", "starting_structure": "a measured one from the Crystallography Open Database", "before_relaxation": {"space_group": "P6_3/mmc", "cell": {"a": 7.043, "c": 5.451}, "sites": [["Ce", "6h", 0.8238, 0.6476, 0.25], ["Al", "2c", "1/3", "2/3", 0.25]]}}, "values": {"volume_Å3_per_atom": 30.54, "density_g_per_cm3": 6.08, "formation_energy_eV_per_atom": -0.381, "band_gap_eV": 0.0, "magnetic_order": "ferromagnetic", "net_spin_moment_μB_per_formula_unit": 4.36, "largest_atomic_spin_moment_μB": 1.24}, "measured": ["Measured at an unlisted temperature: a = 7.043 Å and c = 5.451 Å (Havinga, Journal of the Less-Common Metals 41, 241, 1975; COD 1540060). The relaxed volume is 4.3% larger. In the measured cell, the relaxed fractional coordinates put every atom within 0.08 Å of its measured place."], "notes_on_the_results": {"notes": ["Relaxed Ce₃Al: space group P6_3/mmc, 8 atoms in the primitive cell, 30.54 Å³ per atom, 6.08 g/cm³", "Neighbours: Ce has 8 Ce (2 at 3.27, 4 at 3.54 and 2 at 3.93 Å) and 4 Al (2 at 3.31 and 2 at 3.60 Å) [anticuboctahedron]. Al has 12 Ce (6 at 3.31 and 6 at 3.60 Å) [anticuboctahedron].", "DFT ends in this structure both from the starting structure and from a learned potential's guess. Those two relaxations were in r²SCAN, from whose result r²SCAN0 went on.", "Formation energy: −0.381 eV per atom, from distorted fcc Ce (space group I4/mmm, ferromagnetic in the lowest state that our search found in r²SCAN0) and fcc Al (space group Fm-3m).", "Magnetism: ferromagnetic, with a net moment of 4.36 μB per formula unit (μ₀M = 0.416 T). The moments within atomic spheres, whose radii are about 0.4 of each atom's shortest bond and so grow with it, are Ce 1.24, Al −0.08 μB. r²SCAN searched the magnetic orders from 15 collinear starts, and its best with opposed spins was then relaxed in r²SCAN0 too. In r²SCAN0 that lies 49 meV per Ce above parallel spins, give or take 27 on these k-meshes. In r²SCAN itself, the best order with opposed spins lies 1.1 meV per Ce below parallel spins.", "The d or f electrons can settle in several states. Started with a U on them, they end 76 meV per atom lower than from the usual start, before r²SCAN0 moves any atom, and that state is given. The U itself isn't in the result.", "r²SCAN had relaxed the crystal to 26.43 Å³ per atom.", "Band gap (r²SCAN0): none, so it is a metal."]}, "run_times": {"this_calculation": ["r²SCAN single point, 26 runs: from 10 s (8 atoms, 189 k-points, light settings) to 7.0 min (16 atoms, 126 k-points, spin-polarised, light settings) on 4 vCPUs, summing to 55 min.", "r²SCAN single point, 2 runs (16 atoms, spin-polarised): 52 s (144 k-points, light settings) and 81 s (240 k-points) on 16 vCPUs (AMD EPYC).", "r²SCAN relaxation (8 atoms, 252 k-points, spin-polarised, 7 steps): 2.9 min on 16 vCPUs (Intel Xeon).", "r²SCAN relaxation, 3 runs (spin-polarised): from 61 s (8 atoms, 80 k-points, 5 steps) to 6.3 min (16 atoms, 144 k-points, 6 steps) on 4 vCPUs, summing to 9.1 min.", "r²SCAN0 single point, 4 runs (spin-polarised): from 3.3 min (8 atoms, 96 k-points) to 2.0 h (16 atoms, 48 k-points) on 16 vCPUs, summing to 3.1 h.", "PBEsol+U single point, with its SCF unconverged, 2 runs (16 atoms, 9 k-points, spin-polarised): 63 to 80 s each on 4 vCPUs (AMD EPYC).", "PBEsol+U single point, 4 runs (spin-polarised): from 6 s (8 atoms, 3×3×3 k-mesh) to 3.8 min (16 atoms, 9 k-points) on 4 vCPUs (AMD EPYC), summing to 4.2 min.", "PBEsol+U search for the lowest filling of the orbitals, 2 runs (spin-polarised, light settings): 20 s (8 atoms, 3×3×3 k-mesh) and 1.8 min (16 atoms, 9 k-points) on 4 vCPUs (AMD EPYC).", "r²SCAN0 relaxation, 3 runs (spin-polarised): from 6.6 min (8 atoms, 80 k-points, 4 steps) to 3.2 h (16 atoms, 48 k-points, 5 steps) on 16 vCPUs (AMD EPYC), summing to 3.5 h.", "Together these used 112 vCPU-hours."]}}